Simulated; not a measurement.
{"formula": "Ba2Ag4GeSb3", "space_group": "P-4m2", "property": "electric field gradients and quadrupole couplings", "method": {"name": "r²SCAN+rVV10", "program": "dft", "known_error": "In our tests on 74 crystals, 83 quadrupole couplings of various elements lay typically 10% from the measured ones, and within 25% four times in five, though small ones can be far off."}, "notes": ["The gradients are for atoms at rest. Vzz is the tensor's principal value of largest size. A coupling is the size of eQVzz/h, for the isotope's tabulated quadrupole moment Q (Stone, IAEA, INDC(NDS)-0833, 2021). A site's number counts its element's sites in the structure's order.", "Spin–orbit coupling is left out, which can move the gradients at and beside Sb. In our tests it moved some heavy elements' by next to nothing, and Bi's in Bi₂Se₃ by over half."], "caution": "Some of these results are doubtful; see the notes after them.", "structure": {"cell": {"a": 4.724, "c": 11.56}, "sites": [["Ba", "2g", 0, 0.5, 0.2473], ["Ag", "1a", 0, 0, 0], ["Ag", "1b", 0.5, 0.5, 0], ["Ag", "2g", 0, 0.5, 0.6267], ["Ge", "1c", 0.5, 0.5, 0.5], ["Sb", "1d", 0, 0, 0.5], ["Sb", "2g", 0, 0.5, 0.8647]], "relaxed_in": "r²SCAN+rVV10", "starting_structure": "a calculated one from the Alexandria database"}, "values": {"sites": {"Ba": {"Vzz_1e21_V_per_m2": 2.96, "asymmetry": 0.28, "isotope": "137Ba", "quadrupole_coupling_size_MHz": 16.9, "highest_NQR_line_MHz": 8.56}, "Ag1": {"Vzz_1e21_V_per_m2": -0.92, "asymmetry": 0.0}, "Ag2": {"Vzz_1e21_V_per_m2": -0.75, "asymmetry": 0.0}, "Ag3": {"Vzz_1e21_V_per_m2": -4.24, "asymmetry": 0.66}, "Ge": {"Vzz_1e21_V_per_m2": -18.5, "asymmetry": 0.0, "isotope": "73Ge", "quadrupole_coupling_size_MHz": 87.6, "highest_NQR_line_MHz": 14.6}, "Sb1": {"Vzz_1e21_V_per_m2": -21.6, "asymmetry": 0.0, "Vzz_axis": "along c", "isotope": "121Sb", "quadrupole_coupling_size_MHz": 283, "highest_NQR_line_MHz": 84.9}, "Sb2": {"Vzz_1e21_V_per_m2": 5.02, "asymmetry": 0.33, "Vzz_axis": "along c (towards a neighbouring Ag)", "isotope": "121Sb", "quadrupole_coupling_size_MHz": 66.0, "highest_NQR_line_MHz": 19.4}}}, "ground_state": {"method": "r²SCAN+rVV10", "program": "dft", "energy_above_hull_meV_per_atom": 47, "magnetic_order": "none"}, "notes_on_the_results": {"notes": ["At Sb2, a coarser mesh of k-points changes the gradient by 6%.", "By Löwdin's projections, Sb1's p orbital along the axis of Vzz holds 1.37 electrons, and the two across it 1.13 each on average; Sb2's p orbital along the axis of Vzz holds 1.32 electrons, and the two across it 1.33 each on average. These counts move charge from anions to cations, so they compare only between sites with like neighbours, and to about 0.03 electron. In our tests such counts followed large changes of a gradient, but not always those of about 10%.", "At Ba, Ag1, Ag2, Ag3 and Ge, a coarser mesh of k-points may change the gradient by up to a quarter, or by 0.04 × 10²¹ V/m² where it is small."]}, "run_times": {"this_property": ["r²SCAN+rVV10 single point with electric field gradients, 2 runs (10 atoms): 20 s (726 k-points) and 26 s (1,440 k-points) on 16 vCPUs (AMD EPYC).", "r²SCAN+rVV10 single point (10 atoms, 384 k-points): 61 s on 4 vCPUs (AMD EPYC).", "Together these used 16 vCPU-minutes."]}}